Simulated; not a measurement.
{"formula": "LaZnB5O10", "space_group": "P2_1/c", "property": "spin–orbit splittings at the band edges", "method": {"name": "r²SCAN with spin–orbit coupling", "program": "dft", "known_error": "In our tests on 11 semiconductors with no atom heavier than tellurium, r²SCAN's split-off energies were typically 5% under the measured ones (in Carrier and Wei, arXiv:cond-mat/0403409), while its gaps are usually too narrow, and its spin splittings have had only one test against measurement (Sakano et al., arXiv:1205.3005)."}, "notes": ["The bands, and so the gap, were made self-consistent with spin–orbit coupling, with no atom moved.", "The crystal has an inversion, which with time reversal keeps every level twofold, so no band's spins are split.", "Coordinates of k are in the reciprocal axes of the conventional cell.", "The remaining notes are on the crystal's structure and ground state.", "The gap in r²SCAN is typically 20 to 30% too narrow, by our tests."], "structure": {"cell": {"a": 8.783, "b": 7.61, "c": 12.674, "beta": 131.26}, "sites": [["La", "4e", 0.0537, 0.1842, 0.2348], ["Zn", "4e", 0.4903, 0.5877, 0.8802], ["B", "4e", 0.0957, 0.6728, 0.6103], ["B", "4e", 0.1576, 0.5945, 0.0071], ["B", "4e", 0.2683, 0.0345, 0.0521], ["B", "4e", 0.3559, 0.5832, 0.2671], ["B", "4e", 0.4888, 0.1847, 0.9156], ["O", "4e", 0.0306, 0.7202, 0.9916], ["O", "4e", 0.085, 0.108, 0.9152], ["O", "4e", 0.1207, 0.5391, 0.8915], ["O", "4e", 0.2146, 0.7195, 0.2397], ["O", "4e", 0.2281, 0.5224, 0.6433], ["O", "4e", 0.3184, 0.6253, 0.5098], ["O", "4e", 0.3221, 0.5373, 0.1384], ["O", "4e", 0.3273, 0.0805, 0.8136], ["O", "4e", 0.4389, 0.1531, 0.4328], ["O", "4e", 0.44, 0.1545, 0.1276]], "relaxed_in": "r²SCAN", "starting_structure": "a measured one from the Crystallography Open Database"}, "values": {"r²SCAN_gap_without_the_coupling_eV": 5.59, "r²SCAN_gap_with_the_coupling_eV": 5.54, "valence_top_at": "near k = (0.5, 0.46, 0)", "conduction_bottom_at": "zone-boundary point k = (0.5, 0, 0)", "valence_spin_splitting_meV": 0, "valence_spin_splitting_coefficient_α_eV_Å": 0, "conduction_spin_splitting_meV": 0, "conduction_spin_splitting_coefficient_α_eV_Å": 0}, "ground_state": {"method": "r²SCAN", "program": "dft", "energy_above_hull_meV_per_atom": 0, "magnetic_order": "none"}, "notes_on_the_results": {"notes": ["Without the coupling, neither edge is a threefold level that lies clear of the other bands, so no split-off energy is given."]}, "run_times": {"this_property": ["r²SCAN+SOC single point with band energies (68 atoms, 3×3×3 k-mesh, with a search for the band edges over many further k-points): 75 s on 16 vCPUs (AMD EPYC)."]}}